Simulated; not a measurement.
{"subject": "Diffusion of one Hf adatom at an A step (with a square microfacet) of Mg(0001)", "series": ["Adatoms at an A step (with a square microfacet) of Mg(0001), in which the adatom changes", "Hf adatoms at an A step (with a square microfacet) of metals' close-packed faces, in which the substrate's metal changes"], "substrate": "The cell has Mg₁₀₈ and one adatom, in 9.53 × 22.60 Å at 90°, and is 26.3 Å high. It was cut from the hcp crystal (a = 3.177 Å in r²SCAN+rVV10, and r²SCAN+rVV10's c/a of 1.618), with close-packed rows along x, and its lowest 54 atoms are held. The slab is the vicinal (1 0 -1 8) face, whose straight steps have no kinks and lie only four or five rows apart. The clean slab was relaxed in each semilocal method, also from one random shake, which found nothing lower by over 0.02 eV. No other reconstruction was tried, whatever the real face does.", "method": {"r²SCAN+rVV10": "Plane-wave PAW in the DFT code, with a cutoff of 450 eV (the middle of a smooth one), 4 × 2 k-points shifted off Γ, Gaussian smearing of 0.15 eV extrapolated to zero, and a dipole correction. Spin is collinear, with a free moment. Each site and saddle is converged to 0.03 eV/Å on DFT's own forces, and each saddle's DFT curvature along its path is negative or nearly zero, unless a doubt says otherwise. Forces had an SCF tolerance of 1e-6 eV an atom, which is looser than the default. Each energy had the default, and the program's search for lower electronic states.", "PBEsol": "Converged in the same way at its own lattice constant (-0.0%), with a cutoff of 420 eV. r²SCAN+rVV10's points didn't give its barriers, so it had a search of its own, from those paths.", "RPBE": "Converged in the same way at its own lattice constant (+1.7%), with a cutoff of 420 eV. Its points began at r²SCAN+rVV10's, and it had no search of its own for other sites or paths.", "search": "The learned potential PET-MAD-S v1.6.0, corrected to this case's 37 r²SCAN+rVV10 points, proposed the structures. From 22 unlike places it found 4 sites and traced 4 paths between sites, and 2 exchanges with one surface atom, of which DFT followed the lowest if it came within about 0.6 eV of the hops. Every energy here is DFT's, but which sites a saddle joins, and the stability of each point in other directions, rest on that corrected potential.", "left_out": "The energies have no zero-point or thermal part, and no spin–orbit coupling. The cell is neutral, and the surface has no defects but those named."}, "known_errors": ["Against 5 measured barriers along steps, r²SCAN+rVV10's median error is 35% (0.27 eV), and against 10 measured Ehrlich–Schwoebel barriers it is 0.15 eV (120% of their mean size), with 0.68 eV the worst. PBEsol's are 39% and 136%, and RPBE's 30% and 98%. Always guessing the median measured value would err by 18% and 0.05 eV (44%), so both miss our marks. It was noticed afterwards that one measured descent probably counts from a trap at the step's brink. Counted so, r²SCAN+rVV10's median error falls to 0.10 eV (85%), which still misses. Real steps have kinks, at which descent can be easier. On flat faces, mostly of metals, r²SCAN+rVV10's barriers have a median error of 26% against 87 measurements, which misses our mark of 20%.", "Against 26 measured adsorption energies of metal atoms, nearly all on metals, r²SCAN+rVV10's median error is 26% (0.53 eV; always guessing the measured median gives 15%), and it binds too strongly in 21. That misses our mark of 10%.", "A harder search from other starts, begun on another potential, was made for 7 random cases of this sort (1 slower one had not ended, and may do worse). It changed none of 27 barriers by over 0.03 eV, and 1 more had a value in only one of the searches. Rearranged structures are only met by chance, and it met one over 0.1 eV below the usual search's lowest in none of those cases.", "In 4 random cases at steps, one more layer with a finer k-mesh and more vacuum changed barriers by a mean of 0.02 eV (4% of their mean size) and at most 0.05 eV, and adsorption energies by a mean of 0.01 eV (1% or less of their mean size) and at most 0.01 eV. It changed one case's Ehrlich–Schwoebel barriers by more, from +0.09 to -0.06 eV by a hop, and from -0.07 to -0.16 by exchange. Wider terraces weren't tried. "], "meanings": "An adsorption energy is from the clean slab and the free atom, and is negative where the atom binds. The terrace's hop runs along the step, between the first and second rows behind the edge's own. A barrier for descending counts from the lowest site at the brink, or from the terrace's if the brink has none. An Ehrlich–Schwoebel barrier is the descent's saddle less that of the terrace's hop. In an exchange the adatom takes the place of an atom of the edge, and pushes it out to the step's foot. Exchange on the terrace and along the foot isn't covered, though on some (100) faces it is the terrace's easier move.", "doubts": ["Some of these results are doubtful; see the notes after them."], "energies_eV": {"barrier for hopping on the terrace": {"r²SCAN+rVV10": 0.097, "RPBE": 0.104}, "barrier for hopping along the step's foot": {"PBEsol": 0.15}, "barrier for descending by a hop": {"r²SCAN+rVV10": 0.795, "PBEsol": 0.91, "RPBE": 0.704}, "Ehrlich–Schwoebel barrier, by a hop": {"r²SCAN+rVV10": 0.66, "RPBE": 0.567}, "barrier for descending by exchange": {"r²SCAN+rVV10": 0.067, "PBEsol": 0.092, "RPBE": 0.052}, "Ehrlich–Schwoebel barrier, by exchange": {"r²SCAN+rVV10": -0.068, "RPBE": -0.085}, "energy at the step's foot, from the terrace": {"r²SCAN+rVV10": -1.017}, "adsorption energy at the step's foot": {"r²SCAN+rVV10": -3.549, "PBEsol": -3.979}, "adsorption energy in the rearranged structure": {"r²SCAN+rVV10": -4.43}}, "not_found": ["The barrier for hopping on the terrace isn't given in PBEsol, as PBEsol's lowest route has its top at the brink, between the edge's row and the first one behind it. That route's top lies 0.09 eV above the site.", "r²SCAN+rVV10 has no barrier for hopping along the step's foot, as it didn't converge on a saddle at the top of the path.", "Nor is any Ehrlich–Schwoebel barrier given in PBEsol, as those count from the terrace's saddle.", "The energy at the step's foot from the terrace isn't given in PBEsol, as its search took the site at the brink for the terrace's."], "agreement_between_methods": ["The adsorption energy at the step's foot spans 0.430 eV among these 2 methods, or 11% of their mean size.", "Of descent by a hop and descent by exchange, descent by exchange is lower in r²SCAN+rVV10, PBEsol and RPBE.", "They agree on the sign of each energy that more than one of them gives."], "rates_per_second": {"about": "At 25, 100, 250 and 400 °C, for crossing one copy of that saddle from the site that its barrier counts from, by transition-state theory with no tunnelling or recrossing. Every method takes r²SCAN+rVV10's prefactors, which treat the adatom alone, on a held slab, as a quantum harmonic oscillator. The prefactors haven't been checked against measurements, and an error of 0.1 eV in a barrier changes a rate 49-fold at 25 °C and 5.6-fold at 400 °C.", "hopping on the terrace": {"prefactor": "1.5e12, 1.5e12, 1.5e12, 1.5e12 (from vibrations of 1.1, 1.2 and 3.2 THz at the site, and 1.0 and 2.8 THz across the saddle)", "note": "The barrier is under 3 kT from 250 °C in r²SCAN+rVV10 and RPBE. The motion is then no longer by separate hops, and the rate is only a scale.", "r²SCAN+rVV10": "3.4e10, 7.2e10, 1.7e11, 2.8e11", "RPBE": "2.6e10, 5.8e10, 1.5e11, 2.4e11", "fastest_over_slowest": "1.3, 1.2, 1.2, 1.1"}, "hopping along the step's foot": {"prefactor": "1.5e12, 1.5e12, 1.5e12, 1.5e12 (assumed to be that for hopping on the terrace, so these rates may be tenfold off or more)", "note": "The barrier is under 3 kT from 400 °C in PBEsol. The motion is then no longer by separate hops, and the rate is only a scale.", "PBEsol": "4.3e9, 1.4e10, 5.3e10, 1.1e11"}, "descending by a hop": {"prefactor": "1.2e12, 1.2e12, 1.1e12, 1.1e12 (from vibrations of 1.2, 1.3 and 3.3 THz at the site, and 1.8 and 2.4 THz across the saddle)", "r²SCAN+rVV10": "4.2e-2, 2.1e1, 2.5e4, 1.3e6", "PBEsol": "4.8e-4, 5.9e-1, 2.0e3, 1.8e5", "RPBE": "1.5e0, 3.6e2, 1.9e5, 6.2e6", "fastest_over_slowest": "3.0e3, 6.1e2, 96, 35"}, "descending by exchange": {"prefactor": "1.5e12, 1.5e12, 1.5e12, 1.5e12 (assumed to be that for hopping on the terrace, so these rates may be tenfold off or more)", "note": "The barrier is under 3 kT from 25 °C in r²SCAN+rVV10 and RPBE, and from 100 °C in PBEsol. The motion is then no longer by separate hops, and the rate is only a scale.", "r²SCAN+rVV10": "1.1e11, 1.8e11, 3.3e11, 4.6e11", "PBEsol": "4.1e10, 8.4e10, 1.9e11, 3.0e11", "RPBE": "1.9e11, 2.9e11, 4.6e11, 6.0e11", "fastest_over_slowest": "4.7, 3.5, 2.4, 2"}}, "sites_and_saddles_in_r²SCAN+rVV10": {"terrace site": {"nearest_neighbours_A": "1 Mg at 2.67", "distance_beyond_the_edge's_row_A": -5.48, "height_over_the_edge's_row_A": 1.94, "most_displaced_atom_of_the_slab": "Mg, by 0.82 Å", "adatom's_Hirshfeld_moment_muB": 1.64, "cell's_moment_muB": 2.05, "change_in_the_work_function_eV": -0.16, "atoms_around_the_adatom_A": "Hf 0.00 0.00 0.00; Mg 0.00 0.69 -2.58; Mg 1.52 -2.09 -2.09; Mg -1.52 -2.09 -2.09; Mg -1.52 2.90 -0.94; Mg 1.52 2.90 -0.94; Mg -3.05 0.42 -1.60; Mg 3.05 0.42 -1.60"}, "saddle on the terrace": {"energy_over_the_terrace_site_eV": 0.097, "nearest_neighbours_A": "1 Mg at 2.76, 1 Mg at 3.01, 1 Mg at 3.20, 1 Mg at 3.23", "distance_beyond_the_edge's_row_A": -5.31, "height_over_the_edge's_row_A": 2.1, "most_displaced_atom_of_the_slab": "Mg, by 0.54 Å", "adatom's_Hirshfeld_moment_muB": 1.74, "cell's_moment_muB": 2.11, "change_in_the_work_function_eV": -0.18, "adatom's_rough_share_of_the_motion_along_the_path": 0.63, "atoms_around_the_adatom_A": "Hf 0.00 0.00 0.00; Mg 1.11 0.52 -2.48; Mg -2.24 0.40 -1.97; Mg -0.61 2.90 -1.22; Mg -0.60 -2.17 -2.32; Mg 2.50 2.96 -1.21; Mg 2.53 -2.22 -2.42"}, "site at the brink": {"energy_over_the_terrace_site_eV": -0.037, "nearest_neighbours_A": "1 Mg at 2.66", "distance_beyond_the_edge's_row_A": -2.57, "height_over_the_edge's_row_A": 1.86, "most_displaced_atom_of_the_slab": "Mg, by 0.91 Å, with its neighbours 1 Hf at 2.66, 1 Mg at 2.74, 1 Mg at 2.75 Å", "adatom's_Hirshfeld_moment_muB": 1.62, "cell's_moment_muB": 2.03, "change_in_the_work_function_eV": -0.16, "atoms_around_the_adatom_A": "Hf 0.00 0.00 0.00; Mg -0.01 0.40 -2.63; Mg 1.49 2.69 -1.07; Mg -1.50 2.69 -1.06; Mg 3.04 0.24 -1.55; Mg -3.06 0.23 -1.55; Mg 1.52 -2.27 -2.10; Mg -1.54 -2.28 -2.10"}, "saddle of the descent by a hop": {"energy_over_the_terrace_site_eV": 0.758, "nearest_neighbours_A": "2 Mg at 2.88", "distance_beyond_the_edge's_row_A": 1.04, "height_over_the_edge's_row_A": 1.84, "most_displaced_atom_of_the_slab": "Mg, by 0.24 Å", "adatom's_Hirshfeld_moment_muB": 1.61, "cell's_moment_muB": 1.68, "change_in_the_work_function_eV": -0.22, "adatom's_rough_share_of_the_motion_along_the_path": 0.91, "atoms_around_the_adatom_A": "Hf 0.00 0.00 0.00; Mg 1.75 -0.60 -2.20; Mg -1.76 -0.60 -2.20; Mg 0.00 -3.12 -2.37; Mg 1.58 1.99 -3.90; Mg -1.58 1.99 -3.90"}, "saddle of the descent by exchange": {"energy_over_the_terrace_site_eV": 0.03, "nearest_neighbours_A": "1 Mg at 2.75, 1 Mg at 2.99, 1 Mg at 3.12, 1 Mg at 3.24", "distance_beyond_the_edge's_row_A": -1.97, "height_over_the_edge's_row_A": 1.98, "most_displaced_atom_of_the_slab": "Mg, by 0.65 Å", "adatom's_Hirshfeld_moment_muB": 1.67, "cell's_moment_muB": 1.95, "change_in_the_work_function_eV": -0.2, "adatom's_rough_share_of_the_motion_along_the_path": 0.61, "atoms_around_the_adatom_A": "Hf 0.00 0.00 0.00; Mg 0.76 -0.30 -2.62; Mg -0.97 2.44 -1.44; Mg -2.45 -0.21 -1.92; Mg 2.08 2.14 -1.27; Mg -0.90 -2.83 -2.40"}, "site at the step's foot": {"energy_over_the_terrace_site_eV": -1.017, "nearest_neighbours_A": "1 Mg at 2.96, 1 Mg at 2.97, 2 Mg at 3.04, 1 Mg at 3.10", "distance_beyond_the_edge's_row_A": 2.73, "height_over_the_edge's_row_A": -0.18, "most_displaced_atom_of_the_slab": "Mg, by 0.19 Å", "adatom's_Hirshfeld_moment_muB": 1.5, "cell's_moment_muB": 1.67, "change_in_the_work_function_eV": -0.08, "atoms_around_the_adatom_A": "Hf 0.00 0.00 0.00; Mg 1.62 -0.15 -2.47; Mg -1.65 -0.14 -2.46; Mg 1.61 -2.56 -0.35; Mg -1.63 -2.55 -0.34; Mg -0.02 2.52 -1.80; Mg -0.02 -2.76 -3.01"}, "rearranged structure": {"energy_over_the_terrace_site_eV": -1.898, "nearest_neighbours_A": "2 Mg at 3.03, 1 Mg at 3.05, 1 Mg at 3.07, 1 Mg at 3.12, 1 Mg at 3.13, 2 Mg at 3.14", "distance_beyond_the_edge's_row_A": 0.18, "height_over_the_edge's_row_A": -0.11, "most_displaced_atom_of_the_slab": "Mg, by 3.16 Å, with its neighbours 1 Mg at 3.02, 1 Hf at 3.03, 1 Mg at 3.07, 1 Mg at 3.11, 1 Mg at 3.18 Å", "adatom's_Hirshfeld_moment_muB": 0.83, "cell's_moment_muB": 1.23, "change_in_the_work_function_eV": -0.01, "atoms_around_the_adatom_A": "Hf 0.00 0.00 0.00; Mg -1.54 2.52 0.65; Mg 1.55 -0.32 -2.59; Mg -1.62 -0.29 -2.56; Mg -0.03 2.36 -1.95; Mg 1.52 -2.70 -0.40; Mg 3.12 -0.19 0.12; Mg -1.59 -2.68 -0.40; Mg -3.13 -0.11 0.19"}}, "clean_surface": {"work_function_eV": {"r²SCAN+rVV10": 3.79, "PBEsol": 3.72, "RPBE": 3.6}}, "free_atom": {"moment_muB": {"r²SCAN+rVV10": 2.0, "PBEsol": 2.0, "RPBE": 2.0}}, "notes_on_the_results": {"doubts": ["The search met a structure in which the atom has gone beneath the surface, or displaced or reacted with its atoms, and which is 0.88 eV lower in r²SCAN+rVV10 and 0.93 eV lower in PBEsol. So any barriers are those of a metastable adatom. In r²SCAN+rVV10 that structure is the exchange's end.", "The methods give the adatom unlike spins at its lowest site, with 1.5 μB in r²SCAN+rVV10 and 0.0 μB in PBEsol."]}, "run_times": ["r²SCAN+rVV10 relaxation of a bulk metal in the DFT code (2 atoms): 15 s on 8 vCPUs (AMD EPYC).", "r²SCAN+rVV10 relaxation of a clean slab (108 atoms): 662 s on 16 vCPUs (Intel Xeon 6975P-C).", "search for sites and paths on the learned potential PET-MAD-S v1.6.0 (109 atoms): 381 s on 8 vCPUs (AMD EPYC).", "r²SCAN+rVV10 single points that steer the search in the DFT code, 8 runs (109 atoms): 14 to 35 s each on one H100.", "search for sites and paths on the learned potential PET-MAD-S v1.6.0, corrected to the DFT points so far, 7 runs (109 atoms): 199 to 729 s each on 8 vCPUs (AMD EPYC, Intel Xeon).", "r²SCAN+rVV10 points that settle a minimum, and its search for lower states, in the DFT code, 5 runs (109 atoms): 40 to 52 s each on one H100.", "r²SCAN+rVV10 points that settle a saddle, and its search for lower states, in the DFT code, 5 runs (109 atoms): 43 to 105 s each on one H100.", "r²SCAN+rVV10 single point of a clean slab, with the search for lower states, in the DFT code (108 atoms): 617 s on 16 vCPUs (AMD EPYC).", "r²SCAN+rVV10 states of a free atom in the DFT code (1 atoms): 61 s on 8 vCPUs (AMD EPYC).", "r²SCAN+rVV10 single points for the adatom's vibrations in the DFT code, 4 runs (109 atoms): 46 to 64 s each on one H100.", "PBEsol relaxation of a bulk metal in the DFT code (2 atoms): 7 s on 8 vCPUs (AMD EPYC).", "PBEsol relaxation of a clean slab, 2 runs (108 atoms): 31 to 399 s each on 16 vCPUs (AMD EPYC, AMD EPYC 9755).", "PBEsol single point of a clean slab, with the search for lower states, in the DFT code (108 atoms): 446 s on 16 vCPUs (Intel Xeon 6975P-C).", "PBEsol states of a free atom in the DFT code (1 atoms): 22 s on 8 vCPUs (AMD EPYC).", "PBEsol points that settle a minimum, and its search for lower states, in the DFT code, 4 runs (109 atoms): 34 to 48 s each on one H100.", "PBEsol points that settle a saddle, and its search for lower states, in the DFT code, 4 runs (109 atoms): 44 to 56 s each on one H100.", "PBEsol single points that steer the search in the DFT code, 7 runs (109 atoms): 13 to 24 s each on one H100.", "RPBE relaxation of a bulk metal in the DFT code (2 atoms): 7 s on 8 vCPUs (AMD EPYC).", "RPBE relaxation of a clean slab, 2 runs (108 atoms): 67 to 487 s each on 16 vCPUs (Intel Xeon).", "RPBE single point of a clean slab, with the search for lower states, in the DFT code (108 atoms): 505 s on 16 vCPUs (AMD EPYC 9755).", "RPBE states of a free atom in the DFT code (1 atoms): 27 s on 8 vCPUs (AMD EPYC).", "RPBE points that settle a minimum, and its search for lower states, in the DFT code, 2 runs (109 atoms): 38 to 61 s each on one H100.", "RPBE points that settle a saddle, and its search for lower states, in the DFT code, 3 runs (109 atoms): 36 to 46 s each on one H100."]}